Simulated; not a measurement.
{"formula": "Rb3Au2I", "space_group": "I4/mmm", "property": "effective masses", "method": {"name": "r²SCAN without spin–orbit coupling or phonons, as the bare bands' conductivity masses, averaged over each edge's carriers at 300 K", "program": "The DFT code and BoltzTraP2 26.3.1", "known_error": "In our tests against HSE06 with spin–orbit coupling, r²SCAN's mean masses were 8% off for the electrons of 12 semiconductors and 13% off for the holes of nine, which were mostly too light."}, "notes": ["A carrier's mass is the harmonic mean over directions.", "The distance to the next band is the least at one k-point, among the states within 0.1 eV of the edge.", "Spin–orbit coupling on its heavy atoms can change the masses markedly.", "Coordinates of k are in the reciprocal axes of the conventional cell.", "The remaining notes are on the crystal's structure and ground state.", "In an intermetallic compound, boride, carbide or silicide of a transition metal, the gap in r²SCAN can be too wide as well as too narrow."], "values": {"electron_mass_mₑ": 0.56, "electron_masses_by_direction_mₑ": {"in the ab plane": 0.41, "along c": 2.4}, "electron_density_of_states_mass_mₑ": 1.6, "effective_density_of_conduction_states_at_300_K_per_cm3": 5.2e+19, "conduction_bottom_at": "near k = (0.47, 0, 0.91)", "distance_to_the_next_conduction_band_eV": 0.08, "hole_mass_mₑ": 2.9, "hole_masses_by_direction_mₑ": {"in the ab plane": 2.3, "along c": 6.7}, "hole_density_of_states_mass_mₑ": 10, "effective_density_of_valence_states_at_300_K_per_cm3": 8.3e+20, "valence_top_at": "near k = (0.44, 0, 0)", "distance_to_the_next_valence_band_eV": 0.0}, "structure": {"cell": {"a": 5.054, "c": 21.341}, "sites": [["Rb", "2a", 0, 0, 0], ["Rb", "4e", 0, 0, 0.3291], ["Au", "4e", 0, 0, 0.1666], ["I", "2b", 0, 0, 0.5]], "relaxed_in": "r²SCAN", "starting_structure": "a calculated one from the Alexandria database"}, "ground_state": {"method": "r²SCAN", "program": "dft", "energy_above_hull_meV_per_atom": 64, "magnetic_order": "none"}, "run_times": {"this_property": ["r²SCAN single point with band energies, 2 runs (6 atoms, 75 k-points): 4 s (bands at 30 k-points) and 9 s (bands at 2 k-points) on 4 vCPUs.", "r²SCAN single point with band energies, 5 runs (6 atoms, 75 k-points): from 7 s (bands at 265 k-points) to 13 s (bands at 320 k-points) on 16 vCPUs (Intel Xeon), summing to 50 s.", "BoltzTraP2, band interpolation and Boltzmann transport (6 atoms, 4 bands, 687 irreducible k-points): 18 s on 4 vCPUs (AMD EPYC).", "Together these used 15 vCPU-minutes."]}}